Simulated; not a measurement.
{"formula": "CoTa2O6", "space_group": "P4_2/mnm", "property": "the electronic and static permittivities, Born charges and optical vibrations at Γ", "method": {"name": "the dielectric response, starting from the crystal as relaxed in revPBE", "program": "our DFT code", "run_in": "revPBE", "as_run": ["Our DFT code calculated the response to a field and the vibrations at Γ by perturbation theory in revPBE, for the relaxed crystal, in its magnetic order and averaged over that order's domains."], "by_quantity": ["birefringence: revPBE, of the electrons alone, at long wavelengths; in size", "refractive index: revPBE, of the electrons alone, at long wavelengths"], "in_general": "Perturbation theory gives the electronic permittivity and, except in most magnets, the Born charges. Where it can't take the ground state's functional, another stands in. Harmonic vibrations give the ions' part. Against measurements, r²SCAN's electronic permittivity was typically 5% off (HSE06's 2%), at worst 31% high or 66% low, and the top frequency 3%. Across 120 crystals, r²SCAN's static permittivity was typically 4% off below 20, and 21% above. Our DFT code gives the electrons' response and force constants. A repeat uses VASP. Our own scripts take slopes where runs give only forces or Berry phases, impose symmetry and sum rules, find the modes, and apply Gonze and Lee's formulas.", "caveats": ["In our tests r²SCAN's ε∞ was 7% above measurement in GaAs, but 29% in Cu₂O, whose band edge has d states."]}, "notes": ["Our DFT code calculated the response to a field and the vibrations at Γ by perturbation theory in revPBE, for the relaxed crystal, in its magnetic order and averaged over that order's domains."], "caution": "Some of these results are doubtful; see the notes after them.", "values": {"electronic_permittivity": 6.48, "static_permittivity": 41.1, "refractive_index": 2.546, "birefringence": 0.089, "lowest_optical_vibration_at_Γ_in_cm⁻¹": 24, "highest_vibration_at_Γ_without_the_longitudinal_shift_in_cm⁻¹": 827, "highest_vibration_at_Γ_with_the_longitudinal_shift_in_cm⁻¹": 827}, "structure": {"cell": {"a": 4.835, "c": 9.171}, "sites": [["Co", "2a", 0, 0, 0], ["Ta", "4e", 0, 0, 0.3298], ["O", "4f", 0.3123, 0.3123, 0], ["O", "8j", 0.2944, 0.2944, 0.3235]], "relaxed_in": "revPBE", "starting_structure": "a measured one from the Crystallography Open Database"}, "notes_on_the_results": {"notes": ["Electronic permittivity ε∞, with the ions held: 6.33 in the plane of a and b and 6.78 along c, with a mean of 6.48. Well below the gap and above the vibrations, the mean gives a refractive index of 2.546, and the birefringence is 0.089, with the higher index for a field along c. In revPBE, whose gaps are usually too narrow, the least direct gap is only 0.74 eV, so the index and the figures that follow from it may be too large. In our tests r²SCAN's ε∞ was 7% above measurement in GaAs, but 29% in Cu₂O, whose band edge has d states.", "Born charges in e, as means over directions: Co +2.33 (principal values +1.86, +2.00 and +3.14), Ta +7.57 (principal values +6.34, +8.18 and +8.19), O1 −2.82 (principal values −4.03, −3.21 and −1.22), O2 −2.96 (principal values −5.37, −2.24 and −1.27).", "Static permittivity, with the ions free and the cell held: 41.8 in the plane of a and b and 39.6 along c, with a mean of 41.1. Of the 34.6 that the ions add to the mean, 14.6 comes from the vibration at 191 cm⁻¹ (kinetic energy 47% Ta and 45% O), 10.7 from that at 247 cm⁻¹ (81% O and 16% Ta) and 3.35 from that at 225 cm⁻¹ (49% O, 32% Ta and 19% Co). The lowest vibration that adds 0.1 or more is at 114 cm⁻¹ (73% Co and 24% Ta), and adds 1.08. The polar vibrations' mean frequency, weighted by what each adds and taken over inverse squares, is 208 cm⁻¹.", "Optical vibrations at Γ, without the longitudinal shift, run from 24 to 827 cm⁻¹, and number 51. The lowest one's kinetic energy is 99% Ta, and the highest one's 99% O. With the field that a long polar wave brings, the polar vibrations reach 813 cm⁻¹ at most, so the highest frequency is still the 827 of one that isn't polar."], "on_the_method": {"caveats": ["In revPBE, whose gaps are usually too narrow, the least direct gap is only 0.74 eV, so the index and the figures that follow from it may be too large."]}}, "run_times": {"this_calculation": ["Our DFT code, revPBE DFPT Γ-point phonons, permittivity and Born charges with their ground state (36 atoms, 90 k-points, 360-point k-mesh for the field's response in a reduced basis, spin-polarised): 76 min on 32 vCPUs (AMD EPYC)."]}}